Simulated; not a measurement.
{"formula": "Ba3Sr4Ca2", "space_group": "C2/m", "property": "relaxed structure and formation energy", "method": {"name": "r²SCAN", "program": "dft", "known_error": "On alloys and other crystals with few anions or none in our tests, it missed measured formation enthalpies by 0.05 eV per atom and volumes by 1.5% on average. Its competing phases and elements may have used any of our builds. Put on one zero, their energies agreed within 0.13 meV per atom in nine of ten, but about one magnetic run in fifty ended in another state."}, "notes": ["A learned potential took the relaxation's first steps, and DFT finished it. No distortion of lower symmetry was looked for, except any that an order of spins or orbitals brings, so the crystal may be unstable against one.", "The hull is built from a list of measured and predicted phases of these elements, in the same method. Most of those were relaxed by a learned potential and then loosely by DFT, which in a few left the potential's cell as it was.", "The states at the Fermi level are averaged over about 0.1 eV.", "A label such as Ba1 counts that element's sites, in the structure's order.", "The formation energy is relative to bcc Ba, fcc Sr (ferromagnetic in r²SCAN, unlike the real metal; the moments lower that metal by about 8 meV per Sr atom) and fcc Ca."], "structure": {"cell": {"a": 20.72, "b": 4.681, "c": 10.957, "beta": 106.52}, "sites": [["Ba", "2a", 0, 0, 0], ["Ba", "4i", 0.1164, 0, 0.6984], ["Sr", "4i", 0.2216, 0, 0.3341], ["Sr", "4i", 0.4372, 0, 0.6454], ["Ca", "4i", 0.3213, 0, 0.9752]], "relaxed_in": "r²SCAN", "before_relaxation": {"source": "a calculated one from the Alexandria database", "space_group": "C2/m", "cell": {"a": 20.277, "b": 4.763, "c": 10.801, "beta": 110.49}, "sites": [["Ba", "2a", 0, 0, 0], ["Ba", "4i", 0.1163, 0, 0.6834], ["Sr", "4i", 0.2178, 0, 0.3295], ["Sr", "4i", 0.4435, 0, 0.6582], ["Ca", "4i", 0.326, 0, 0.9902]]}}, "values": {"formation_energy_eV_per_atom": 0.002, "energy_above_hull_meV_per_atom": 16, "cohesive_energy_eV_per_atom": 1.94, "band_gap_eV": 0.0, "states_at_fermi_level_per_eV_per_atom": 0.85, "unenhanced_sommerfeld_coefficient_mJ_per_K2_per_mol_of_atoms": 2.01, "density_g_per_cm3": 2.75, "volume_Å3_per_atom": 56.6, "magnetic_order": "antiferromagnetic", "kind_of_order_is_decided_in_this_method": false, "net_moment_μB_per_formula_unit": 0.0, "dimensions_of_bonding": 3, "is_polar": false, "nearest_neighbours_Å": {"Ca–Ca": 3.93, "Sr–Ca": 4.0, "Sr–Sr": 4.1, "Ba–Ca": 4.16}, "neighbours": {"Ba1": "4 Ca at 4.32 Å, 6 Sr (4 at 4.40 and 2 at 4.99 Å) and 4 Ba (2 at 4.61 and 2 at 4.68 Å)", "Ba2": "3 Ca (2 at 4.16 and 1 at 4.46 Å), 6 Sr (2 at 4.19, 2 at 4.29 and 2 at 4.30 Å) and 3 Ba (1 at 4.61 and 2 at 4.68 Å)", "Sr1": "2 Ca at 4.00 Å, 7 Sr at 4.10 to 4.79 Å and 4 Ba (2 at 4.19, 1 at 4.99 and 1 at 5.06 Å) [1 more Ca at 4.93 Å]", "Sr2": "6 Sr (2 at 4.10 and 4 at 4.65 to 4.79 Å) and 6 Ba (2 at 4.29, 2 at 4.30 and 2 at 4.40 Å)", "Ca": "2 Ca at 3.93 Å, 2 Sr at 4.00 Å and 5 Ba (2 at 4.16, 2 at 4.32 and 1 at 4.46 Å)"}, "lowest_mixture_of_other_formulas": [{"formula": "Sr2Ca", "space_group": "P-3m1", "share_of_atoms": 0.59, "formation_energy_eV_per_atom": -0.01, "structure_is_from": "our own calculations"}, {"formula": "Ba13Sr2", "space_group": "P-1", "share_of_atoms": 0.385, "formation_energy_eV_per_atom": -0.022, "structure_is_from": "Alexandria"}, {"formula": "Ca", "share_of_atoms": 0.026}], "energy_above_that_mixture_meV_per_atom": 16}, "notes_on_the_results": {"notes": ["Another structure of this formula, one from Alexandria in space group C2/m too, with much the same sites, lies 10 meV per atom above the crystal.", "The magnetic order is undecided, since the runs disagree on how the lowest states rank. Only some starts reach its moments, and DFT often gives such a metal moments that the real one lacks, so this one's may not be real."]}, "run_times": {"relaxation_and_ground_state": ["The learned potential PET-MAD, first guess at the structure, which DFT may not use (9 atoms): 17 s on 4 vCPUs (AMD EPYC).", "r²SCAN single point, 3 runs (9 atoms): from 15 s (80 k-points, light settings) to 66 s (24 k-points, spin-polarised) on 4 vCPUs (AMD EPYC), summing to 99 s.", "r²SCAN single point, 14 runs (spin-polarised, light settings): from 22 s (18 atoms, 40 k-points) to 87 s (9 atoms, 80 k-points) on 16 vCPUs, summing to 11 min.", "r²SCAN relaxation, 5 runs: from 15 s (9 atoms, 36 k-points, 8 steps) to 3.0 min (18 atoms, 48 k-points, spin-polarised, 8 steps) on 16 vCPUs (AMD EPYC), summing to 7.0 min.", "r²SCAN single point with band energies (18 atoms, 108 k-points, bands at 88 k-points, spin-polarised): 2.5 min on 16 vCPUs (AMD EPYC).", "Together these used 5.6 vCPU-hours."]}}